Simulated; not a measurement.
{"property": "capture of carriers at a defect's level", "host": "monoclinic HfO₂", "formula": "HfO2", "space_group": "P2_1/c", "defect": "Nb on a site of Hf next to Sn on a site of Hf", "symbol": "Nb_Hf–Sn_Hf", "level": "(+1/0)", "series": ["Capture at the levels of Nb_Hf–Sn_Hf in monoclinic HfO₂", "Capture at the (+1/0) level of Nb_Hf in monoclinic HfO₂, alone and with a neighbouring defect", "Capture at the (+1/0) level of Sn_Hf in monoclinic HfO₂, alone and with a neighbouring defect"], "method": "Every value is calculated by DFT, and not measured, in our plane-wave PAW DFT code. Each is under its method's name: the screened hybrid HSE06; DD-r²SCAN, which is r²SCAN with a share of 1/ε∞ = 0.22 of unscreened exact exchange; the middle-range hybrid HISS; or plain r²SCAN, whose gap is too narrow. The cell has 144 sites, on r²SCAN's lattice, with one mean-value k-point and smooth cutoffs centred on 510 eV (HSE06 and HISS) and 540 eV (DD-r²SCAN and r²SCAN). Each charge's start came from a search of many sites, shapes and spins in r²SCAN and HSE06, on an earlier build. HSE06 relaxed those starts. To find two states that a downhill path joins, one charge's structure is then given the other charge and relaxed. Each method relaxed both states at those spins, and followed each along the line through the minima, with closed shells kept unpolarised. Lower electronic states were searched for at both minima's structures, and not at the other points. The points take a looser SCF tolerance than the default, which moved a test's energy by under 0.2 meV. Where the carrier leaves its orbital on the defect, the difference of the two curves is extended as a straight line. Levels have Kumagai and Oba's correction (Phys. Rev. B 89, 195205), and count from that method's own band edges. The ions beyond the cell are added, as a second vibration that a point charge displaces, to the relaxation energies, Huang–Rhys factors, light, barriers and cross-sections. Cross-sections follow Alkauskas, Yan and Van de Walle (Phys. Rev. B 90, 075202), on each method's anharmonic curves. All take HSE06's electron–phonon coupling with the bands within 26 meV of the edge, uncorrected for the cell's charge, and a point charge's Sommerfeld factor at HSE06's harmonic mean mass. That analysis is by our own code. There is no spin–orbit coupling, dispersion term, vibrational entropy or narrowing of the gap by vibrations.", "lab_check": {"result": "This kind missed most of the marks that were set before it was compared with measurements. Only its levels passed. The figures are HSE06's, mostly for Si, Ge and GaN, and no gate oxide or silicon nitride was checked.", "levels": "Passed in HSE06 and DD-r²SCAN, and missed in the other two. 55 of 57 were found, and missed by 0.13 eV on average (10% of the gap), and by up to 0.67. DD-r²SCAN's missed by 0.13, HISS's by 0.18 and r²SCAN's by 0.28. Differences within a host missed by 0.14 eV, which is 90% of their mean size, though those over 0.2 eV had the right sign in 93% of pairs. The only three in oxides (Ga₂O₃ and ZnO) were all about 0.4 eV too shallow (34 to 71% of their depth). HSE06's gaps of GaN and AlN are 8% too narrow, and the other hybrids' 5 to 16% too wide. Oxides' gaps may be further off.", "relaxation_energies": "Missed. 20 were too large by 0.17 eV on average (53% of the measured mean), as an offset and not a factor, and the other hybrids' were larger still. In GaN about 0.07 eV of that comes from how the measured ones are defined. Changes within a host were good to 28%, and those over 0.1 eV had the right sign in 96% of pairs. Ten phonon energies were 37% too low, largely as they leave out the ions beyond the cell.", "light": "Missed. All 16 energies were too low, by 0.45 eV on average (17%; DD-r²SCAN's missed by 12% and HISS's by 11%) and by up to 1.3 in ZnO, though changes over 0.2 eV within a host all had the right sign. Ten widths in GaN were within 11% on average, but their order was unreliable.", "cross_sections": "Missed badly. 30 of 44 got a value. The 16 that release under three times their relaxation energy were off by a median factor of 10, and by up to 10⁵. The other 14 were off by a median factor of about 6,000, and by up to 10¹⁰ or more, nearly all too low, as were all 7 at attractive centres.", "barriers": "Missed. The cross-sections' own had a value for only 11, which missed by 0.02 eV on average, or as much as their size. Of the 16 classical barriers on the curves, 8 were under 0.1 eV, and the rest were 0.12 to 2.3 eV. So a high barrier or a small cross-section here doesn't show that the real capture is slow."}, "known_error": "A random sample, of 69 levels of 25 defects, was repeated in HSE06 in a cell about twice as large, at one k-point. In gaps over 2 eV the levels moved by 0.3% of the gap on average, the relaxation energies by 1.5% of their mean and the barriers by 5% of theirs. In narrower gaps those were 1.3%, 7% and 27%, the last mostly in a few cases. Cross-sections typically moved under twofold, but at worst by over 10⁵ (in Ge). By the later, fuller set of those repeats, about one in nine distances between the minima, and one in seven Huang–Rhys factors, moved by 10% or more. Searching 26 crossings in all coordinates changed their barriers by about 20% of their mean, and lowered 5 by over 0.1 eV. In a small cell, VASP's HSE06 repeated 172 sums of the two relaxation energies to 0.3% of their mean in the wider gaps, and to 0.5% in the narrower. In one more it ended in another electronic state, and was 55% higher. A barrier that rests on an extended curve is rough. Searching 61 defects again, with three times the random moves, found a lower state at 7 of their 183 stable charges (4%).", "definitions": "Q is the mass-weighted distance along the straight line from the higher charge's minimum (x = 0) to the lower's (x = 1). A charge's relaxation energy is its energy at the other's structure above its own minimum. Its phonon energy is from the cell's curvature along Q about that minimum, and its Huang–Rhys factor counts the phonons in its relaxation. A barrier on the curves is the least classical energy at which the two states meet, with the carrier at its band's edge. Tunnelling or a crossing off the line can make a real activation energy far lower, and a repulsive centre's field adds to it. Marcus's is (released − λ)²/4λ, for the mean relaxation energy λ, where the two are within twofold. A capture is inverted if it releases more than the final charge's relaxation energy. Light's energies are vertical ones, between the level and that band's edge. They're given where they lie in the gap and both charges keep the carrier on the defect, and don't show that it glows. A width is at half height, for a Gaussian. It takes one vibration along the line for all those in the cell, and so is narrower than they would give wherever soft and stiff ones both take part. A cross-section is for direct capture by many phonons alone, into one final structure, and is the coefficient over √(3kT/m), with the density-of-states mass. It leaves out capture through excited or hydrogen-like states, other vibrations, Auger capture and light, so a real one can be far larger. The carrier is taken to be in its band, though many oxides trap holes by themselves. A host's atom between the sites, with an empty site beside it, has sometimes just swung aside by about 1 Å, with its bonds whole. A small v is a vacancy.", "notes_with_values_in_HSE06_unless_they_name_another_method": ["In this host HSE06 traps a hole with no defect, about 0.11 eV from its band's edge. So a defect binds one only by as much as its level is deeper than that.", "Some of these results are doubtful; see the notes after them."], "band_gap_eV": {"HSE06": 5.72, "DD-r²SCAN": 6.58, "HISS": 6.58, "r²SCAN": 4.59}, "level_above_valence_band_eV": {"HSE06": 3.83, "DD-r²SCAN": 4.2, "HISS": 4.22, "r²SCAN": 3.19}, "distance_between_the_minima_u½Å": {"HSE06": 1.75, "DD-r²SCAN": 1.8, "HISS": 1.79, "r²SCAN": 1.62}, "longest_move_of_an_atom_Å": {"HSE06": 0.17, "DD-r²SCAN": 0.18, "HISS": 0.18, "r²SCAN": 0.15}, "part_of_each_relaxation_energy_from_ions_beyond_the_cell_eV": 0.28, "states": [{"charge": 1, "net_spin_μB": 0, "structure_in_HSE06": "One Nb lies on a 7-fold site of Hf, with 7 O at 1.92 to 2.27 Å. One Sn lies on a 7-fold site of Hf, with 7 O at 2.01 to 2.54 Å. Those two atoms are 3.51 Å apart.", "relaxation_energy_eV": {"HSE06": 0.94, "DD-r²SCAN": 0.98, "HISS": 1.04, "r²SCAN": 0.85}, "phonon_energy_meV": {"HSE06": 44, "DD-r²SCAN": 44, "HISS": 46, "r²SCAN": 43}, "Huang_Rhys_factor": {"HSE06": 18.0, "DD-r²SCAN": 19.0, "HISS": 20.0, "r²SCAN": 16.0}}, {"charge": 0, "net_spin_μB": 1, "structure_in_HSE06": "One Nb lies on a 7-fold site of Hf, with 7 O at 2.00 to 2.26 Å. One Sn lies on a 7-fold site of Hf, with 7 O at 2.03 to 2.35 Å. Those two atoms are 3.44 Å apart.", "relaxation_energy_eV": {"HSE06": 0.96, "DD-r²SCAN": 1.01, "HISS": 1.07, "r²SCAN": 0.83}, "phonon_energy_meV": {"HSE06": 43, "DD-r²SCAN": 43, "HISS": 44, "r²SCAN": 42}, "Huang_Rhys_factor": {"HSE06": 19.0, "DD-r²SCAN": 20.0, "HISS": 21.0, "r²SCAN": 16.0}}], "electron_capture": {"reaction": "Nb_Hf–Sn_Hf(+1) + e⁻ → Nb_Hf–Sn_Hf(0)", "centre": "attractive", "energy_released_eV": {"HSE06": 1.89, "DD-r²SCAN": 2.38, "HISS": 2.36, "r²SCAN": 1.39}, "barrier_rests_on_an_extended_curve_in": "DD-r²SCAN and r²SCAN", "Marcus's_barrier_eV": {"HSE06": 0.23, "DD-r²SCAN": 0.48, "HISS": 0.4, "r²SCAN": 0.09}, "emitted_light_eV": {"HSE06": 0.92, "DD-r²SCAN": 1.37, "HISS": 1.29, "r²SCAN": 0.56}, "its_width_at_0_K_eV": {"HSE06": 0.54, "DD-r²SCAN": 0.56, "HISS": 0.58}, "absorbed_light_that_frees_the_carrier_eV": {"HSE06": 2.83, "DD-r²SCAN": 3.37, "HISS": 3.39, "r²SCAN": 2.24}, "doubts_on_the_cross_section": "An attractive centre often captures much faster through its hydrogen-like states.", "direct_multiphonon_cross_section_at_300_K_cm²": {"HSE06": 6.2e-16, "DD-r²SCAN": 5.5e-18, "HISS": 2.6e-17, "r²SCAN": 9.1e-15}, "its_range_among_the_hybrids_in_decades": 2.1, "in_HSE06": {"coupling_eV_per_u½Å": 0.032, "coupling_taken_at": "Nb_Hf–Sn_Hf(0)", "Sommerfeld_factor_at_300_K": 10.0, "coefficient_at_300_K_cm³_per_s": 5.8e-09, "cross_section_cm²": {"150 K": 5.7e-16, "450 K": 9.8e-16}, "its_activation_energy_near_300_K_eV": 0.02}}, "hole_capture": {"reaction": "Nb_Hf–Sn_Hf(0) + h⁺ → Nb_Hf–Sn_Hf(+1)", "centre": "neutral", "energy_released_eV": {"HSE06": 3.83, "DD-r²SCAN": 4.2, "HISS": 4.22, "r²SCAN": 3.19}, "barrier_on_the_curves_eV": {"HSE06": "over 2.5", "DD-r²SCAN": "over 2.5", "HISS": "over 2.5"}, "Marcus's_barrier_eV": {"HSE06": 2.18, "DD-r²SCAN": "over 2.5", "HISS": 2.38, "r²SCAN": 1.66}, "emitted_light_eV": {"HSE06": 2.89, "DD-r²SCAN": 3.21, "HISS": 3.18, "r²SCAN": 2.35}, "its_width_at_0_K_eV": {"HSE06": 0.53, "DD-r²SCAN": 0.54, "HISS": 0.55, "r²SCAN": 0.51}, "absorbed_light_that_frees_the_carrier_eV": {"HSE06": 4.8, "DD-r²SCAN": 5.21, "HISS": 5.29, "r²SCAN": 4.02}, "doubts_on_the_cross_section": "In HSE06 the capture releases over three times its relaxation energy, where one vibration gives far too little, and other routes usually take over. The coupling along the line is very weak, as it is where symmetry forbids it, so other vibrations, or a band just past the edge, may carry the capture.", "direct_multiphonon_cross_section_at_300_K_cm²": {"HSE06": "under 1e-24", "DD-r²SCAN": "under 1e-24", "HISS": "under 1e-24", "r²SCAN": "under 1e-24"}, "in_HSE06": {"coupling_eV_per_u½Å": 0.0031, "coupling_taken_at": "Nb_Hf–Sn_Hf(+1)", "Sommerfeld_factor_at_300_K": 1.0}}, "agreement_between_methods": {"the_level_lies": {"in the gap's upper half": "HSE06, DD-r²SCAN, HISS and r²SCAN"}, "the_lower_barrier_on_the_curves_is": {"the electron's": "HSE06, DD-r²SCAN, HISS and r²SCAN"}, "the_electron's_capture_is": {"inverted": "HSE06, DD-r²SCAN, HISS and r²SCAN"}, "the_hole's_capture_is": {"inverted": "HSE06, DD-r²SCAN, HISS and r²SCAN"}, "range_of_λ_among_the_hybrids_as_percent_of_its_mean": 10}, "atoms_in_HSE06": {"orbital_that_takes_the_carrier": "By Löwdin's projections at x = 0.5 and one k-point, which can make like atoms differ, it has 73% on Nb1 (mostly d), and 1% on the half of the atoms that is furthest from the defect.", "bonds_and_near_distances_that_change_most_Å_from_+1_to_0": ["O3–Sn1 2.539 → 2.347", "O5–Nb1 2.046 → 2.158", "O3–Nb1 1.998 → 2.110", "Hf2–O5 2.330 → 2.228", "Hf1–O2 2.129 → 2.046", "O1–Nb1 1.916 → 2.000"], "columns": "atom | place at x = 0, in Å from the defect's middle | move to x = 1, in Å | moments at x = 0 and 1, in μB | Bader charges likewise", "nearest_atoms": ["Nb1 | 0.19 -1.09 -1.36 | 0.00 -0.01 0.04 | 0.00 0.77 | 2.95 2.57", "Sn1 | -0.19 1.09 1.36 | -0.03 -0.02 -0.04 | 0.00 0.01 | 2.62 2.62", "O1 | 1.34 0.30 -2.03 | 0.02 0.05 -0.04 | 0.00 0.02 | -1.27 -1.32", "O2 | 1.80 -2.18 -1.05 | 0.06 -0.07 0.02 | 0.00 0.03 | -1.30 -1.33", "O3 | -1.36 -0.15 -0.52 | -0.02 0.10 0.14 | 0.00 0.02 | -1.32 -1.36", "O4 | 1.52 2.12 1.59 | -0.02 -0.01 -0.01 | 0.00 0.00 | -1.34 -1.35", "O5 | -0.43 -2.53 -2.67 | 0.01 -0.07 -0.07 | 0.00 0.02 | -1.35 -1.39", "O6 | 0.86 -0.46 0.49 | 0.03 0.00 0.01 | 0.00 0.01 | -1.30 -1.31", "O7 | -0.90 2.38 -0.10 | 0.02 0.07 -0.01 | 0.00 0.00 | -1.37 -1.38", "O8 | 0.55 0.35 3.17 | -0.01 0.00 -0.01 | 0.00 0.00 | -1.35 -1.35", "O9 | -1.76 -0.05 2.18 | -0.03 -0.01 0.06 | 0.00 0.00 | -1.39 -1.39", "O10 | -1.30 2.58 2.49 | 0.00 0.00 -0.01 | 0.00 0.00 | -1.39 -1.39", "O11 | -0.90 -0.10 -2.98 | -0.03 0.00 0.02 | 0.00 0.01 | -1.37 -1.38", "O12 | -0.87 -2.68 -0.13 | -0.01 0.00 0.01 | 0.00 0.01 | -1.38 -1.39", "Hf1 | 3.08 -3.72 -1.77 | 0.00 0.00 0.01 | 0.00 0.01 | 2.78 2.77", "Hf2 | 0.65 -4.16 -3.94 | -0.01 0.01 0.01 | 0.00 0.00 | 2.77 2.77"]}, "curves_in_HSE06": {"columns": "x | Q in u½Å | the cell's energy in eV above its own minimum, of Nb_Hf–Sn_Hf(+1) | of Nb_Hf–Sn_Hf(0). Brackets mark a point that the curve leaves out, as one charge's electrons are changing their state there or before it, and a dash one that wasn't obtained.", "points": ["-1.81 | -3.16 | 2.618 | –", "-1.36 | -2.37 | 1.415 | –", "-0.91 | -1.59 | 0.613 | (2.289)", "-0.45 | -0.79 | 0.148 | 1.430", "0.00 | 0.00 | 0.000 | 0.678", "0.25 | 0.44 | 0.043 | 0.380", "0.50 | 0.87 | 0.168 | 0.168", "0.75 | 1.31 | 0.374 | 0.042", "1.00 | 1.75 | 0.657 | 0.000", "1.46 | 2.55 | 1.368 | 0.139", "1.95 | 3.40 | 2.414 | 0.602", "2.44 | 4.27 | 3.773 | 1.408", "2.95 | 5.15 | 5.511 | 2.617"]}, "host_crystal": {"primitive_cell_Å": ["5.1136 0.0000 -0.0068", "0.0000 5.1816 0.0000", "-0.8647 0.0000 5.2237"], "supercell_matrix": [[-1, 2, -1], [1, 2, 1], [2, -1, -1]], "nearest_image_Å": 12.4, "means_over_directions_in_r²SCAN": {"optical_permittivity": 4.55, "static_permittivity": 17.6, "mean_longitudinal_optical_phonon_meV": 83}, "masses_of_one_band_and_valley_in_HSE06": {"electron": {"density_of_states": 1.6, "harmonic_mean": 1.3}, "hole": {"density_of_states": 3.1, "harmonic_mean": 2.7}}}, "notes_on_the_results": {"notes_with_values_in_HSE06_unless_they_name_another_method": ["This Nb_Hf–Sn_Hf(0) lies 0.05 eV above the lowest that was found at that charge. The level between the two charges' lowest states is at 3.79 eV from the valence band's edge."]}, "run_times": ["HSE06 relaxation and search for lower electronic states in our DFT code, 3 runs (144 atoms): 31 to 53 s each on one H100.", "HSE06 in our DFT code: both charges' relaxations, the points of both curves, and the searches for lower electronic states (144 atoms): 269 s on one H100.", "HSE06 relaxation of the perfect supercell, and band edges in the primitive cell, in our DFT code (144 atoms): 19 s on one H200.", "HSE06 electron–phonon couplings with the band edges in our DFT code (144 atoms): 193 s on one H100.", "DD-r²SCAN in our DFT code: both charges' relaxations, the points of both curves, and the searches for lower electronic states (144 atoms): 338 s on one H100.", "DD-r²SCAN relaxation of the perfect supercell, and band edges in the primitive cell, in our DFT code (144 atoms): 17 s on one H200.", "HISS in our DFT code: both charges' relaxations, the points of both curves, and the searches for lower electronic states (144 atoms): 364 s on one H100.", "HISS relaxation of the perfect supercell, and band edges in the primitive cell, in our DFT code (144 atoms): 49 s on one H200.", "r²SCAN in our DFT code: both charges' relaxations, the points of both curves, and the searches for lower electronic states (144 atoms): 1,195 s on 32 vCPUs (Intel Xeon 6975P-C).", "r²SCAN relaxation of the perfect supercell, and band edges in the primitive cell, in our DFT code (144 atoms): 20 s on 32 vCPUs (AMD EPYC)."]}